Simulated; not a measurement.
{"formula": "Rb2Pt3USe6", "space_group": "Fmmm", "property": "refractive index and optical absorption", "method": {"name": "r²SCAN+rVV10 by independent particles, moved to HSE06's gap, without excitons, local fields, phonons or spin–orbit coupling", "program": "dft", "known_error": "We have no test on magnets, and in our tests on 54 other crystals with direct gaps over 1.2 eV, it missed the refractive index measured below the gap by 3% on average."}, "notes": ["Spin–orbit coupling, which is left out, splits a partly filled f shell, and may change the gap and this spectrum markedly.", "The onsets share the error of HSE06's gap. We have no test on such magnets, and in our tests on four magnetic dioxides of actinides HSE06 missed the measured gap by 0.3 eV on average.", "Coordinates of k are in the reciprocal axes of the conventional cell.", "The remaining notes are on the crystal's structure and ground state.", "A partly filled 5f shell has several states in r²SCAN, and a calculation can end in one that is up to 0.1 eV per atom above the lowest, with another gap and another ranking of the magnetic orders.", "The ground state's moments on uranium are the spins alone, without the orbital moments that spin–orbit coupling brings. The real moments on uranium, and their order, may be quite different, or they may vanish.", "r²SCAN puts the filled 5f levels of uranium too high and the empty ones too low, so the real gap may be much wider than r²SCAN's.", "r²SCAN+rVV10 can choose the wrong magnetic order, or give one to a crystal that really has none."], "caution": "Some of these results are doubtful; see the notes after them.", "structure": {"cell": {"a": 10.053, "b": 14.818, "c": 17.523}, "sites": [["Rb", "8f", 0.25, 0.25, 0.25], ["Rb", "8h", 0, 0.1755, 0], ["Pt", "8g", 0.3332, 0, 0], ["Pt", "16n", 0.1667, 0, 0.1617], ["U", "8i", 0, 0, 0.3318], ["Se", "16m", 0, 0.1146, 0.1988], ["Se", "32p", 0.1913, 0.1159, 0.4003]], "relaxed_in": "r²SCAN+rVV10", "starting_structure": "a measured one from the Crystallography Open Database"}, "values": {"refractive_index_at_long_wavelengths": 2.62, "electronic_permittivity": 6.84, "refractive_index_at_589_nm": 2.79, "refractive_index_at_589_nm_by_polarisation": {"along a": 2.86, "along b": 2.65, "along c": 2.86}, "birefringence_at_long_wavelengths": 0.22, "birefringence_at_589_nm": 0.21, "abbe_number": null, "onset_of_direct_absorption_at_1_per_μm_eV": 1.85, "onset_above_band_gap_eV": 0.09, "onset_of_direct_absorption_at_10_per_μm_eV": 2.96, "direct_absorption_at_589_nm_per_μm": 2.2, "efficiency_of_an_ideal_solar_cell_0.5_μm_thick_by_direct_absorption_percent": 21.2}, "ground_state": {"method": "r²SCAN+rVV10", "program": "dft", "energy_above_hull_meV_per_atom": 0, "magnetic_order": "ferromagnetic", "kind_of_order_is_decided_in_this_method": false}, "notes_on_the_results": {"notes": ["Every transition is moved up by 1.31 eV, which makes the least direct gap 1.84 eV, as in HSE06. The band gap in HSE06 is 1.76 eV, and without a phonon or the flip of a spin nothing is absorbed between the two.", "The transition across r²SCAN+rVV10's least direct gap, at a point near k = (0.44, 0, 0), is weak: its Kane energy 2|p|²/m is 0.04 eV, as a mean over polarisations (0.00 along a, 0.00 along b and 0.11 along c). The first transition at that point whose mean Kane energy is 1 eV or more lies 1.36 eV higher.", "Some polarisation reaches 1 per μm at 1.84 eV, and each has done so by 2.44 eV. But they don't all reach it at once until 2.69 eV. By axis, it is first reached at 1.86 eV along a, 2.43 eV along b and 1.84 eV along c.", "Up to 9 eV, the mean ε₂, smoothed by 0.1 eV, has peaks of 0.84 at 2.0 eV, 8.3 at 3.8 eV, 7.7 at 4.5 eV and 7.9 at 7.7 eV.", "Light of 589 nm lies above the direct gap, so the index there is the real part of a complex one, which we haven't tested and which can change fast with the wavelength. The mean index rises by 0.0511 from 656 to 486 nm, for an Abbe number of 35.0, which doesn't count, since the crystal absorbs at or near those wavelengths.", "Sunlight (AM1.5G) offers 20.9 mA/cm² above the band gap of 1.76 eV, of which a film 500 nm thick on a mirror, with no reflection at its front, absorbs 15.9 by direct transitions. With only the radiative loss of a perfect absorber with that gap, a film's efficiency would be 21.2%. That is as uncertain as the absorption near the edge.", "The shift exceeds the gap that it corrects, so the strength of the absorption near the edge is uncertain. Where that absorption is strong, the index is uncertain too, even at long wavelengths. In a magnet one shift for all transitions is crude, and those within an ion's own shell, which colour many such crystals, are missing. With uranium, spin–orbit coupling could lower the edge by anything from almost nothing to about 1.2 eV, and no value from this spectrum is corrected for that. If p, d or f levels of Pt and uranium form a band edge, spin–orbit coupling mixes them, which can brighten a weak or forbidden transition, though not one that parity forbids, and can shrink the spread between polarisations. r²SCAN+rVV10 misplaces the f levels of uranium, so the transitions from or to them are unreliable.", "The remaining notes are on the crystal's structure and ground state.", "The magnetic order is undecided, since the lowest states are too close to rank with confidence.", "The gap depends on the order: in r²SCAN+rVV10 and on the same k-points, another state, with opposed spins and no net moment, has a gap that is 0.22 eV wider.", "The ground state's band edges weren't searched for again with spin–orbit coupling, so its gap with that may be too wide."]}, "run_times": {"this_property": ["HSE06 single point with band energies, 2 runs (24 atoms, 16 k-points, spin-polarised): 8.6 min (bands at 3 k-points) and 11 min (bands at 4 k-points) on 32 vCPUs (AMD EPYC).", "PBEsol+U single point, 2 runs (24 atoms, 4 k-points, spin-polarised): 25 to 66 s each on 4 vCPUs (AMD EPYC).", "PBEsol+U search for the lowest filling of the orbitals (24 atoms, 4 k-points, spin-polarised, light settings): 4.3 min on 4 vCPUs (AMD EPYC).", "r²SCAN+rVV10 single point with independent-particle optics, 2 runs (24 atoms, 72 k-points, spin-polarised): 3.0 min (1 k-point for the optics, 91 empty bands) and 45 min (171 empty bands, k·p interpolation between the k-points) on 16 vCPUs (AMD EPYC).", "Together these used 24 vCPU-hours."]}}